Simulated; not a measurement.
{"formula": "SeIBr", "space_group": "Cm", "property": "spin–orbit splittings at the band edges", "method": {"name": "r²SCAN with spin–orbit coupling", "program": "dft", "known_error": "In our tests on 11 semiconductors with no atom heavier than tellurium, r²SCAN's split-off energies were typically 5% under the measured ones (in Carrier and Wei, arXiv:cond-mat/0403409), while its gaps are usually too narrow, and its spin splittings have had only one test against measurement (Sakano et al., arXiv:1205.3005)."}, "notes": ["The bands, and so the gap, were made self-consistent with spin–orbit coupling, with no atom moved.", "Coordinates of k are in the reciprocal axes of the conventional cell."], "caution": "The crystal's structure or ground state is in some doubt; see the notes after the results.", "values": {"r²SCAN_gap_without_the_coupling_eV": 0.93, "r²SCAN_gap_with_the_coupling_eV": 0.95, "valence_top_at": "near k = (0.01, 0.06, 0.5)", "conduction_bottom_at": "near k = (0.52, 0.01, 0.28)", "valence_spin_splitting_meV": 44, "valence_spin_splitting_coefficient_α_eV_Å": 0.48, "conduction_spin_splitting_meV": 25}, "structure": {"cell": {"a": 8.494, "b": 7.924, "c": 6.516, "beta": 93.52}, "sites": [["Se", "2a", 0, 0, 0], ["Se", "2a", 0.1103, 0, 0.6781], ["I", "4b", 0.1392, 0.2441, 0.2144], ["Br", "2a", 0.3821, 0, 0.7698], ["Br", "2a", 0.7714, 0, 0.5034]], "relaxed_in": "r²SCAN+rVV10", "starting_structure": "a calculated one from the Open Quantum Materials Database"}, "ground_state": {"method": "r²SCAN+rVV10", "program": "dft", "energy_above_hull_meV_per_atom": 25, "magnetic_order": "none"}, "notes_on_the_results": {"notes": ["Without the coupling, neither edge is a threefold level that lies clear of the other bands, so no split-off energy is given.", "Spins at the valence edge: the band's two branches lie 44 meV apart. The edge lies 0.048 Å⁻¹ from the zone-boundary point k = (0, 0, 0.5), where time reversal makes them meet, and 12 meV higher than the band there. Near that point they part by 2αk, with a linear coefficient α of 0.48 eV Å along [0 1 0], 0.18 along [2 0 3], and next to nothing at right angles to both. The spins mix Rashba's pattern with Dresselhaus's. Their component along any one axis makes up at most 87% of their squared length, with each direction of k weighted by its splitting squared. Rashba's pattern makes up 75% of the spins' squared length, with the same weights.", "Spins at the conduction edge: the band's two branches lie 25 meV apart, with their spins roughly along [0 1 0]. The edge is a valley away from the k-points at which time reversal makes them meet, so it has no linear coefficient. Of such points the band comes nearest to the edge at the zone-boundary point k = (1, 0, 0), 68 meV higher, near which its branches part by 2αk, with α of 0.36 eV Å along [0 1 0], 0.06 roughly along [3 0 −1], and next to nothing at right angles to both.", "The remaining notes are on the crystal's structure and ground state.", "The crystal's relaxation began in space group P1 with 6 atoms in the primitive cell, and ended within 0.03 Å of the higher symmetry of space group Cm.", "At its size, the gap in r²SCAN+rVV10 is typically 20 to 40% too narrow, by our tests, and can be under half the real one."]}, "run_times": {"this_property": ["r²SCAN single point, 2 runs (6 atoms): 13 s (48 k-points) and 26 s (192 k-points) on 4 vCPUs (Intel Xeon).", "r²SCAN single point with band energies (6 atoms, 108 k-points, bands at 303 k-points): 20 s on 16 vCPUs (Intel Xeon).", "r²SCAN single point with band energies, 2 runs (6 atoms, 108 k-points): 18 s (bands at 15 k-points) and 49 s (bands at 68 k-points) on 4 vCPUs (Intel Xeon).", "r²SCAN+SOC single point with band energies (6 atoms, 64 k-points, with a search for the band edges over many further k-points): 18 s on 16 vCPUs (AMD EPYC).", "Together these used 17 vCPU-minutes."]}}